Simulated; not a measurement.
{"formula": "Ti4ZnAlO2", "space_group": "P-6m2", "property": "relaxed structure and formation energy", "method": {"name": "r²SCAN", "program": "dft", "known_error": "On compounds other than oxides and halides in our tests, it missed measured formation enthalpies by 0.06 eV per atom and volumes by 1.6% on average. Its competing phases and elements may have used any of our builds. Put on one zero, their energies agreed within 0.13 meV per atom in nine of ten, but about one magnetic run in fifty ended in another state."}, "notes": ["A learned potential took the relaxation's first steps, and DFT finished it. No distortion of lower symmetry was looked for, except any that an order of spins or orbitals brings, so the crystal may be unstable against one.", "The hull is built from a list of measured and predicted phases of these elements, in the same method. Most of those were relaxed by a learned potential and then loosely by DFT, which in a few left the potential's cell as it was.", "In our tests the cohesive energies of 22 transition metals missed by 0.4 eV per atom on average, and a compound carries its elements' errors in proportion.", "The states at the Fermi level are averaged over about 0.1 eV.", "A label such as Ti1 counts that element's sites, in the structure's order.", "Our list of phases has no other structure of this formula, so none was compared.", "r²SCAN can give a metal moments that are too large, or that the real one lacks, and can choose the wrong order."], "caution": "Some of these results are doubtful; see the notes after them.", "structure": {"cell": {"a": 2.911, "c": 13.988}, "sites": [["Ti", "2g", 0, 0, 0.3424], ["Ti", "2h", "1/3", "2/3", 0.1561], ["Zn", "1a", 0, 0, 0], ["Al", "1d", "1/3", "2/3", 0.5], ["O", "2i", "2/3", "1/3", 0.2482]], "relaxed_in": "r²SCAN", "before_relaxation": {"source": "a calculated one from the Open Quantum Materials Database", "space_group": "P-6m2", "cell": {"a": 2.968, "c": 13.608}, "sites": [["Ti", "2g", 0, 0, 0.3396], ["Ti", "2h", "1/3", "2/3", 0.1596], ["Zn", "1a", 0, 0, 0], ["Al", "1d", "1/3", "2/3", 0.5], ["O", "2i", "2/3", "1/3", 0.2483]]}}, "values": {"formation_energy_eV_per_atom": -1.5, "energy_above_hull_meV_per_atom": 116, "cohesive_energy_eV_per_atom": 5.19, "band_gap_eV": 0.0, "states_at_fermi_level_per_eV_per_atom": 0.36, "unenhanced_sommerfeld_coefficient_mJ_per_K2_per_mol_of_atoms": 0.85, "density_g_per_cm3": 5.11, "volume_Å3_per_atom": 12.83, "magnetic_order": "ferromagnetic", "kind_of_order_is_decided_in_this_method": false, "net_moment_μB_per_formula_unit": 1.76, "dimensions_of_bonding": 3, "is_polar": false, "nearest_neighbours_Å": {"Ti–O": 2.12, "Ti–Zn": 2.76, "Ti–Al": 2.77}, "neighbours": {"Ti1": "3 O at 2.14 Å, 3 Al at 2.77 Å and 9 Ti (6 at 2.91 and 3 at 3.10 Å)", "Ti2": "3 O at 2.12 Å, 3 Zn at 2.76 Å and 9 Ti (6 at 2.91 and 3 at 3.10 Å)", "Zn": "6 Ti at 2.76 Å and 6 Zn at 2.91 Å [anticuboctahedron]", "Al": "6 Ti at 2.77 Å and 6 Al at 2.91 Å [anticuboctahedron]", "O": "6 Ti (3 at 2.12 and 3 at 2.14 Å) [OTi₆ octahedron, angles 86 to 94°]"}, "lowest_mixture_of_other_formulas": [{"formula": "Ti3Al2O", "space_group": "P4_132", "share_of_atoms": 0.375, "formation_energy_eV_per_atom": -1.285, "structure_is_from": "Alexandria"}, {"formula": "Ti3Zn3O", "space_group": "Fd-3m", "share_of_atoms": 0.292, "formation_energy_eV_per_atom": -1.032, "structure_is_from": "Alexandria"}, {"formula": "TiO", "space_group": "P-62m", "share_of_atoms": 0.208, "formation_energy_eV_per_atom": -2.804, "structure_is_from": "the Materials Project"}, {"formula": "Ti2O", "space_group": "Pnnm", "share_of_atoms": 0.125, "formation_energy_eV_per_atom": -1.986, "structure_is_by_analogy": true}], "energy_above_that_mixture_meV_per_atom": 116}, "notes_on_the_results": {"notes": ["Through its 3 O, each Ti shares edges with 3 Ti, and corners with 9 Ti (Ti–O–Ti 86 to 179°). That count leaves out Zn and Al.", "The formation energy is relative to ω-Ti (lower in r²SCAN than its usual form), hcp Zn, fcc Al and O₂ molecules.", "The magnetic order is undecided, since the lowest states are too close to rank with confidence."]}, "run_times": {"relaxation_and_ground_state": ["The learned potential PET-MAD, first guess at the structure, which DFT may not use (8 atoms): 12 s on 4 vCPUs (AMD EPYC).", "r²SCAN single point, 8 runs: from 14 s (8 atoms, 128 k-points, spin-polarised) to 90 s (8 atoms, 1,156 k-points, spin-polarised) on 4 vCPUs (Intel Xeon), summing to 6.8 min.", "r²SCAN single point, 8 runs (spin-polarised): from 25 s (16 atoms, 216 k-points, light settings) to 1.9 min (32 atoms, 144 k-points, light settings) on 16 vCPUs (Intel Xeon), summing to 8.0 min.", "r²SCAN relaxation (8 atoms, 507 k-points, spin-polarised, 11 steps): 35 s on 16 vCPUs (Intel Xeon).", "r²SCAN single point with band energies (8 atoms, 1,156 k-points, bands at 174 k-points, spin-polarised): 19 s on 16 vCPUs (Intel Xeon).", "Together these used 2.8 vCPU-hours."]}}